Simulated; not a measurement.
{"formula": "C9H13Cl2NO2", "space_group": "P2_1", "property": "Bader charges", "method": {"name": "r²SCAN+rVV10, with Bader's analysis of the density", "program": "our DFT code", "known_error": "In our tests on over 100 crystals, our DFT code's and VASP's mean charges of an element differed by 0.01 e in the median, and by about 0.3 e at most, in perchlorates, where our DFT code's match a calculation with all the electrons."}, "notes": ["Sites are numbered by element in the order of the structure's list, and are given only where an element's atoms differ by 0.05 e or more.", "A Bader charge is not an oxidation state: in a salt it's usually smaller, and in an alloy it also counts how the atoms share the space.", "Our own script averages the atoms' charges, and gives any maximum of the density on a bond between two like atoms of a non-metal or metalloid to those atoms.", "The remaining notes are on the crystal's structure and ground state.", "In a crystal of molecules, the gap in r²SCAN+rVV10 was typically 35 to 45% narrower than by G₀W₀ in our tests."], "values": {"mean_charges_e": {"C": 0.39, "H": 0.04, "O": -1.2, "N": -1.27, "Cl": -0.19}, "charges_of_unlike_sites_e": {"C1": 0.02, "C2": 0.33, "C3": 0.02, "C4": 0.01, "C5": 0.33, "C6": 0.2, "C7": 1.58, "C8": 1.08, "C9": -0.08, "H1": 0.0, "H2": 0.01, "H3": 0.03, "H4": 0.03, "H5": 0.08, "H6": 0.02, "H7": 0.03, "H8": 0.0, "H9": 0.08, "H10": 0.07, "H11": 0.05, "H12": 0.06, "H13": 0.11}, "mean_basin_volumes_Å3": {"C": 7.6, "H": 6.3, "O": 17.7, "N": 10.9, "Cl": 26.4}}, "structure": {"cell": {"a": 5.832, "b": 10.449, "c": 8.443, "beta": 100.44}, "sites": [["C", "2a", 0.0626, 0, 0.1933], ["C", "2a", 0.1076, 0.8377, 0.4777], ["C", "2a", 0.1205, 0.3981, 0.7947], ["C", "2a", 0.1324, 0.3711, 0.6188], ["C", "2a", 0.297, 0.9576, 0.2891], ["C", "2a", 0.3372, 0.0008, 0.7444], ["C", "2a", 0.3841, 0.0192, 0.5698], ["C", "2a", 0.3873, 0.8655, 0.8209], ["C", "2a", 0.3978, 0.3021, 0.2139], ["H", "2a", 0.0125, 0.0917, 0.2406], ["H", "2a", 0.0734, 0.3105, 0.8525], ["H", "2a", 0.0796, 0.0153, 0.0681], ["H", "2a", 0.0974, 0.8252, 0.604], ["H", "2a", 0.1721, 0.7482, 0.435], ["H", "2a", 0.1986, 0.4556, 0.5649], ["H", "2a", 0.2516, 0.292, 0.6083], ["H", "2a", 0.2912, 0.4278, 0.86], ["H", "2a", 0.26, 0.3704, 0.224], ["H", "2a", 0.3364, 0.2319, 0.1206], ["H", "2a", 0.3483, 0.8663, 0.2421], ["H", "2a", 0.4342, 0.0273, 0.2855], ["H", "2a", 0.4441, 0.2522, 0.3298], ["O", "2a", 0.2578, 0.8194, 0.9019], ["O", "2a", 0.4886, 0.6068, 0.458], ["N", "2a", 0.2777, 0.9371, 0.458], ["Cl", "2a", 0.0453, 0.0493, 0.7454], ["Cl", "2a", 0.4704, 0.6021, 0.1222]], "relaxed_in": "r²SCAN+rVV10", "starting_structure": "a measured one from the Crystallography Open Database"}, "ground_state": {"method": "r²SCAN+rVV10", "program": "our DFT code", "energy_above_hull_meV_per_atom": 234, "magnetic_order": "none"}, "run_times": {"this_property": ["Our DFT code, r²SCAN+rVV10 single point with Bader charges (54 atoms, 84 k-points): 35 s on 16 vCPUs (AMD EPYC)."]}}